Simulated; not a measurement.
{"material": "amorphous SiO₂/largely crystalline HfO₂ with an oxide layer of 50% In and 50% La, at 10.9×10¹⁴ cations/cm²", "family": "thinner and thicker dipole layers between amorphous silica and largely crystalline hafnia", "design": {"dopant": "In", "codopant": "La", "share": 50, "cations": 12}, "added_cations_1e14_per_cm2": {"In": 5.44, "La": 5.44}, "method": "Learned potentials made this structure. NEP89 quenched the two films, and PET-MAD relaxed them, and then, with every mass set to 25 u, melted the middle of the stack at 5000 K, held it at 3200 K for 4.5 ps, cooled it to 1400 K in 9 ps and then to 100 K, and relaxed it. r²SCAN at 500 eV (PAW, Γ point, dipole correction) then relaxed it for up to 12 steps, towards 0.12 eV/Å. Atoms tagged 0 stayed where the potentials put them, and those tagged 2 moved as one body. The undoped stacks' and crystalline oxides' values were calculated beforehand in the DFT code, with the same PAW files. A threshold shift is the vacuum step of a blank, which is the same stack with a layer of HfO₂, less this stack's. The blank's layer has as many cations as this one. What HSE06 adds to the blank is taken from a blank with eight. No cell was tested for whether bonds still join the silica to the hafnia.", "check_against_measurements": "At this dose the method failed its check. With La, Al and Y, mean shifts from the blank were 0.37 V off, where predicting no shift gives 0.29, though the three came out in the measured order. From the stack with no layer, which wasn't the check's zero, they were 0.20 V off. The measured values were interpolated or scaled from other doses, and the other elements and quantities are unchecked at this one. No measured shift was compared for In. Measured with La alone, in other stacks: −55 mV for each 10¹⁴/cm² (Suarez-Segovia et al., IEEE Electron Device Letters), and −0.35 V from a cap of unknown dose (Sato et al., VLSI Symposium 2008).", "limits": "There is no silicon channel, gate metal or fixed charge, and the layer was put at the interface by hand. The potentials have no explicit long-range electrostatics. PET-MAD's energies favour large dipoles more than r²SCAN's do, so it probably exaggerates differences between layers. The slab's free faces can set its gap. The melt's height is fixed by an assumed volume for each oxide, which the added thickness mostly repeats.", "note": "This is one small glass. Its step scatters from glass to glass by 0.6 to 1.2 V, depending on the layer, so only the mean of many is a prediction. A state's shares are as the DFT code divides it among the atoms, and another division would give other shares.", "zero_of_the_shifts": "The blank only adds HfO₂ to HfO₂, which should shift nothing, yet its vacuum step lies 0.41 ± 0.05 V from that of the stack with no layer, for an unknown cause. So the zero of these shifts is unsure by about that much, and those from the blank were mostly more negative than the measured ones.", "threshold_shift_of_all_cells_V": {"mean": -0.712, "standard_error": 0.066, "cells": 126, "mean_from_the_stack_with_no_layer": -0.309}, "r2SCAN": {"vacuum_step_hafnia_less_silica_eV": -0.87, "slab_gap_eV": 3.535, "highest_filled_state_shares": {"Si": 0.0, "O": 0.87, "Hf": 0.0, "In": 0.01, "La": 0.11}, "lowest_empty_state_shares": {"Si": 0.04, "O": 0.59, "Hf": 0.02, "In": 0.29, "La": 0.07}, "threshold_shift_V": -0.479, "largest_force_left_eV_per_angstrom": 0.091, "dopants": {"In": {"effective_coordination_number": 4.78, "oxygen_bond_angstrom": 2.116, "share_of_its_oxygens_on_Si": 0.43, "share_of_its_oxygens_on_Hf": 0.3}, "La": {"effective_coordination_number": 5.29, "oxygen_bond_angstrom": 2.429, "share_of_its_oxygens_on_Si": 0.3, "share_of_its_oxygens_on_Hf": 0.43}}, "Si_O_Si_bridges": 44, "oxygens_on_one_Si": 9, "O_O_bonds": 0}, "structure_from_the_learned_potentials": {"cell_angstrom": [10.5, 10.5, 30.0], "elements": "Si O Si Si Si O O O O Si O O Si O O O O O Si O O Si O O Si Si O Si O Si O O O O Si O O Si O Si O O O Si Si O Si Si Si O Si O O O Si O O O O O O O O Si O O O O O Si O O O Hf Hf Hf Hf Hf Hf O Hf O Hf O O O O O Hf Hf O O O O Hf O O O Hf O O O O O Hf O O O O Hf Hf Hf Hf O O O O O O O O Hf O Hf O O O Hf O O O O Hf O O O O Hf O Hf O O Hf O O In O In O O La O O O La La O In O La O O O In O O O O In In La La O O", "tags": "111101100011101111100011001001100010010001111001001111000110010000110111121221211111212122211222211112121211212212112211112112211122112222221222111111111111111111111111111111", "positions_angstrom": [[9.527, 8.534, 11.811], [7.311, 10.485, 11.462], [6.851, 8.929, 11.55], [2.36, 7.402, 9.372], [8.864, 7.868, 6.234], [0.039, 2.27, 12.105], [1.586, 6.316, 10.338], [5.533, 2.681, 6.571], [7.373, 4.471, 5.931], [2.384, 2.802, 8.787], [2.993, 8.973, 12.709], [9.29, 3.902, 10.194], [5.008, 5.637, 11.581], [10.433, 10.126, 8.462], [4.551, 10.112, 10.524], [8.647, 1.267, 9.64], [9.325, 8.289, 10.169], [3.33, 1.743, 9.598], [8.098, 7.58, 9.335], [9.747, 3.645, 5.283], [7.304, 3.575, 8.376], [9.928, 2.061, 5.663], [6.432, 5.624, 12.317], [1.456, 8.53, 14.798], [4.35, 5.27, 8.691], [6.373, 3.944, 7.082], [2.694, 8.66, 10.288], [0.784, 9.171, 7.45], [3.167, 4.187, 8.572], [1.094, 6.242, 11.872], [10.405, 7.246, 12.24], [6.188, 0.344, 5.553], [8.029, 0.079, 7.398], [1.421, 7.861, 8.136], [0.119, 3.416, 10.97], [2.064, 2.247, 7.324], [4.922, 0.519, 7.905], [3.861, 3.833, 13.866], [10.311, 8.581, 6.313], [8.949, 4.845, 6.064], [3.718, 6.763, 8.771], [10.103, 9.933, 12.379], [8.033, 8.261, 12.428], [8.517, 4.556, 8.937], [4.673, 0.841, 9.482], [1.906, 10.106, 6.767], [2.13, 1.106, 6.19], [7.392, 1.415, 10.688], [5.07, 1.144, 6.405], [5.334, 5.141, 7.423], [4.002, 8.724, 11.361], [5.47, 8.948, 12.386], [5.974, 1.695, 9.975], [8.0, 5.975, 9.516], [7.746, 10.481, 5.792], [3.649, 1.097, 5.607], [9.071, 6.394, 5.559], [5.114, 4.978, 10.092], [4.002, 4.744, 12.518], [9.815, 1.931, 7.292], [0.899, 1.515, 5.192], [3.801, 4.735, 15.27], [9.45, 4.824, 7.621], [9.256, 0.728, 8.231], [8.181, 7.773, 7.719], [7.981, 8.925, 5.353], [2.118, 6.494, 13.11], [7.637, 2.388, 11.969], [8.751, 1.072, 5.075], [2.609, 7.849, 13.884], [6.781, 8.246, 10.059], [1.146, 3.052, 9.789], [0.114, 8.644, 19.157], [7.093, 9.108, 24.496], [5.4, 7.449, 19.365], [8.843, 6.524, 23.397], [5.341, 1.272, 23.394], [3.6, 4.855, 20.806], [5.341, 6.521, 23.398], [1.88, 3.709, 20.971], [7.087, 4.864, 20.782], [0.114, 0.913, 19.215], [8.835, 2.287, 19.544], [1.862, 6.24, 21.262], [1.84, 10.403, 24.865], [3.667, 3.46, 19.152], [0.096, 5.115, 22.918], [0.066, 3.442, 19.252], [0.092, 9.11, 24.496], [1.841, 6.522, 23.401], [0.088, 10.364, 22.912], [1.848, 8.966, 20.993], [1.842, 0.974, 21.217], [3.59, 10.36, 22.91], [0.092, 3.858, 24.498], [7.093, 2.385, 23.106], [1.839, 2.709, 24.922], [5.337, 6.245, 21.156], [8.879, 7.427, 19.423], [7.018, 0.903, 19.22], [3.657, 0.93, 19.278], [8.843, 7.959, 24.924], [1.814, 2.405, 17.455], [5.341, 10.4, 24.867], [7.12, 10.039, 20.758], [0.093, 7.641, 23.106], [3.583, 8.688, 19.162], [7.129, 6.149, 19.212], [8.84, 10.401, 24.871], [3.61, 10.056, 20.777], [8.843, 1.273, 23.396], [3.592, 9.108, 24.495], [0.096, 10.06, 20.745], [1.842, 7.962, 24.925], [5.358, 0.989, 21.267], [7.622, 0.617, 14.712], [7.094, 10.358, 22.911], [3.591, 7.634, 23.109], [8.844, 6.253, 21.192], [8.848, 8.942, 20.929], [5.385, 8.953, 20.879], [5.335, 2.263, 19.695], [0.091, 2.392, 23.104], [1.872, 2.222, 19.539], [7.033, 3.426, 19.209], [7.093, 7.635, 23.107], [8.839, 5.15, 24.868], [1.838, 7.469, 19.55], [8.836, 0.984, 21.186], [5.141, 7.355, 17.337], [5.342, 2.708, 24.921], [3.588, 5.108, 22.915], [0.095, 4.819, 20.814], [5.334, 3.695, 21.101], [7.089, 5.109, 22.913], [3.591, 2.385, 23.107], [5.34, 5.15, 24.87], [3.59, 3.857, 24.498], [8.843, 2.709, 24.924], [1.839, 1.274, 23.393], [0.164, 6.104, 19.281], [5.342, 7.96, 24.921], [7.092, 3.856, 24.496], [1.842, 5.152, 24.877], [7.164, 8.708, 19.045], [0.48, 3.659, 14.097], [6.91, 5.192, 15.323], [0.173, 1.356, 16.841], [8.827, 2.212, 17.42], [5.224, 2.912, 13.901], [8.698, 4.689, 16.69], [0.592, 4.673, 12.008], [0.426, 4.765, 15.87], [8.807, 3.73, 21.024], [1.689, 0.496, 13.329], [2.323, 4.778, 17.213], [4.331, 7.093, 11.364], [7.035, 4.048, 13.441], [5.599, 10.101, 16.213], [5.444, 0.416, 14.065], [9.952, 9.946, 16.567], [3.288, 0.256, 14.888], [8.857, 3.535, 14.25], [0.207, 8.056, 16.563], [1.919, 7.28, 17.407], [9.029, 7.063, 17.281], [0.198, 1.59, 14.732], [2.475, 2.996, 13.771], [8.974, 1.349, 13.392], [5.253, 6.28, 15.617], [7.662, 10.346, 17.016], [3.579, 9.264, 16.729], [3.939, 7.649, 14.782], [3.501, 6.098, 19.228]]}, "structure_after_r2SCAN": {"cell_angstrom": [10.5, 10.5, 30.0], "elements": "Si O Si Si Si O O O O Si O O Si O O O O O Si O O Si O O Si Si O Si O Si O O O O Si O O Si O Si O O O Si Si O Si Si Si O Si O O O Si O O O O O O O O Si O O O O O Si O O O Hf Hf Hf Hf Hf Hf O Hf O Hf O O O O O Hf Hf O O O O Hf O O O Hf O O O O O Hf O O O O Hf Hf Hf Hf O O O O O O O O Hf O Hf O O O Hf O O O O Hf O O O O Hf O Hf O O Hf O O In O In O O La O O O La La O In O La O O O In O O O O In In La La O O", "tags": "111101100011101111100011001001100010010001111001001111000110010000110111121221211111212122211222211112121211212212112211112112211122112222221222111111111111111111111111111111", "positions_angstrom": [[9.553, 8.449, 11.759], [7.323, 10.429, 11.361], [6.875, 8.88, 11.499], [2.363, 7.401, 9.352], [8.864, 7.868, 6.234], [0.044, 2.19, 11.966], [1.583, 6.332, 10.317], [5.533, 2.681, 6.571], [7.373, 4.471, 5.931], [2.384, 2.802, 8.787], [3.0, 8.852, 12.583], [9.261, 3.882, 10.179], [4.996, 5.593, 11.524], [10.433, 10.126, 8.462], [4.559, 10.153, 10.549], [8.657, 1.273, 9.621], [9.351, 8.212, 10.127], [3.319, 1.746, 9.61], [8.102, 7.543, 9.313], [9.747, 3.645, 5.283], [7.304, 3.575, 8.376], [9.928, 2.061, 5.663], [6.328, 5.59, 12.423], [1.609, 8.403, 14.714], [4.35, 5.27, 8.691], [6.373, 3.944, 7.082], [2.767, 8.69, 10.185], [0.784, 9.171, 7.45], [3.167, 4.187, 8.572], [1.106, 6.176, 11.845], [10.414, 7.171, 12.24], [6.188, 0.344, 5.553], [8.029, 0.079, 7.398], [1.421, 7.861, 8.136], [0.105, 3.384, 10.903], [2.064, 2.247, 7.324], [4.922, 0.519, 7.905], [3.871, 3.708, 13.611], [10.311, 8.581, 6.313], [8.949, 4.845, 6.064], [3.718, 6.763, 8.771], [10.138, 9.859, 12.258], [8.053, 8.204, 12.371], [8.51, 4.545, 8.925], [4.668, 0.852, 9.476], [1.906, 10.106, 6.767], [2.13, 1.106, 6.19], [7.382, 1.38, 10.634], [5.07, 1.144, 6.405], [5.334, 5.141, 7.423], [4.049, 8.685, 11.291], [5.492, 8.883, 12.311], [5.972, 1.708, 9.937], [7.987, 5.949, 9.516], [7.746, 10.481, 5.792], [3.649, 1.097, 5.607], [9.071, 6.394, 5.559], [5.209, 4.984, 10.03], [3.921, 4.616, 12.26], [9.815, 1.931, 7.292], [0.899, 1.515, 5.192], [3.857, 4.605, 15.0], [9.45, 4.824, 7.621], [9.256, 0.728, 8.231], [8.181, 7.773, 7.719], [7.981, 8.925, 5.353], [2.162, 6.379, 13.05], [7.656, 2.316, 11.913], [8.751, 1.072, 5.075], [2.718, 7.735, 13.77], [6.78, 8.211, 10.009], [1.106, 3.063, 9.7], [0.416, 8.178, 18.788], [7.404, 8.614, 24.094], [5.692, 7.032, 18.981], [9.154, 6.03, 22.995], [5.652, 0.779, 22.993], [3.92, 4.376, 20.398], [5.652, 6.028, 22.996], [2.19, 3.243, 20.569], [7.374, 4.392, 20.379], [0.424, 0.439, 18.843], [9.126, 1.808, 19.179], [2.184, 5.753, 20.866], [2.151, 9.909, 24.464], [3.965, 2.967, 18.778], [0.407, 4.622, 22.516], [0.368, 2.962, 18.88], [0.403, 8.617, 24.095], [2.152, 6.029, 23.0], [0.399, 9.871, 22.511], [2.133, 8.491, 20.642], [2.163, 0.5, 20.825], [3.901, 9.866, 22.509], [0.403, 3.365, 24.097], [7.404, 1.892, 22.705], [2.15, 2.215, 24.52], [5.646, 5.76, 20.753], [9.164, 6.983, 19.08], [7.328, 0.442, 18.869], [3.938, 0.411, 18.844], [9.154, 7.466, 24.522], [2.088, 1.926, 17.087], [5.652, 9.907, 24.466], [7.426, 9.568, 20.395], [0.404, 7.147, 22.705], [3.863, 8.212, 18.854], [7.429, 5.67, 18.788], [9.151, 9.908, 24.47], [3.901, 9.592, 20.406], [9.154, 0.779, 22.994], [3.903, 8.615, 24.093], [0.398, 9.587, 20.372], [2.152, 7.469, 24.523], [5.637, 0.517, 20.857], [7.719, 0.254, 14.47], [7.405, 9.865, 22.509], [3.902, 7.141, 22.708], [9.144, 5.767, 20.795], [9.163, 8.471, 20.581], [5.686, 8.482, 20.51], [5.634, 1.785, 19.276], [0.402, 1.899, 22.702], [2.181, 1.748, 19.155], [7.323, 2.981, 18.793], [7.404, 7.142, 22.706], [9.15, 4.657, 24.466], [2.148, 7.007, 19.197], [9.146, 0.501, 20.809], [5.502, 7.256, 16.975], [5.653, 2.215, 24.519], [3.899, 4.614, 22.513], [0.395, 4.338, 20.418], [5.646, 3.203, 20.696], [7.4, 4.616, 22.511], [3.902, 1.892, 22.706], [5.651, 4.656, 24.469], [3.901, 3.364, 24.096], [9.154, 2.216, 24.522], [2.15, 0.781, 22.991], [0.488, 5.619, 18.881], [5.653, 7.466, 24.52], [7.403, 3.363, 24.094], [2.152, 4.658, 24.476], [7.477, 8.249, 18.73], [0.502, 3.447, 13.944], [6.94, 4.879, 15.209], [0.381, 0.933, 16.537], [9.049, 1.772, 17.101], [5.237, 2.804, 13.617], [8.714, 4.318, 16.55], [0.588, 4.617, 11.942], [0.498, 4.478, 15.716], [9.091, 3.259, 20.626], [1.815, 0.414, 13.065], [2.425, 4.379, 16.939], [4.338, 7.048, 11.29], [7.098, 3.908, 13.304], [5.64, 10.182, 16.125], [5.498, 0.405, 13.952], [10.1, 9.55, 16.299], [3.354, 0.129, 14.648], [8.894, 3.308, 14.13], [0.426, 7.676, 16.341], [2.198, 6.902, 17.076], [9.242, 6.681, 16.985], [0.29, 1.352, 14.488], [2.509, 2.842, 13.54], [9.043, 1.136, 13.239], [5.359, 6.107, 15.298], [7.822, 9.869, 16.677], [3.73, 9.145, 16.564], [4.106, 7.555, 14.56], [3.821, 5.628, 18.806]]}, "run_times": ["melt and quench of 2 cells with the learned potential PET-MAD, 64 runs (174 atoms): 2,218 to 4,965 s each on 4 vCPUs (AMD EPYC, Intel Xeon).", "r²SCAN relaxation, 128 runs (174 atoms): 149 to 1,180 s each on 16 vCPUs (AMD EPYC, Intel Xeon).", "HSE06 single point, 4 runs (174 atoms): 470 to 795 s each on 16 vCPUs (AMD EPYC, Intel Xeon)."]}